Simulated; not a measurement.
{"title": "Dissociative adsorption, on Ir(111), with a quarter layer of O in fcc hollows (2×2): RuCp₂ dissociates at its bond to Cp", "sort": "dissociative adsorption", "process": "Steps of this sort occur in chemical vapour and atomic layer deposition. These molecules and this surface are one of many combinations that were calculated for comparison, and need not be a working process.", "equation": "RuCp₂ → Ru(C₅H₅)* + C₅H₅*", "notation": "A star marks what is bound to the surface. Cp is cyclopentadienyl.", "surface": "Ir(111), with a quarter layer of O in fcc hollows (2×2)", "molecules": ["RuCp₂, bis(cyclopentadienyl)ruthenium"], "series": [{"series": "on several surfaces: RuCp₂ dissociates at its bond to Cp", "what_changes": "the surface", "here": "Ir(111), with a quarter layer of O in fcc hollows (2×2)"}, {"series": "on Ir(111), with a quarter layer of O in fcc hollows (2×2): RuL₂ dissociates at its bond to L", "what_changes": "the ligand L", "here": "Cp"}], "method": {"slab": "The slab was cut from the bulk crystal, with 4 atomic layers. The lowest 2 are held at the bulk's places. The cell has r²SCAN+rVV10's own lattice constants. For this record DFT relaxed all but the 32 held atoms of the slab's 68 (Ir₆₄O₄), in a periodic cell of 10.84 by 10.84 Å at 120° (1.02 nm²) that is 27.5 Å high.", "dft": "Plane-wave PAW DFT in our DFT code, with a cutoff of 570 eV (around which the plane waves fade out), a 3×3 mesh of k-points shifted from Γ by 0.5 and 0.5 of a step, Gaussian smearing of 0.2 eV and a dipole correction. Each gas is one molecule in a box, at the same cutoff. Structures were converged on r²SCAN+rVV10's own forces, to 0.03 eV/Å unless a doubt says otherwise, by our optimiser, in which a learned potential only chooses the next point. Each energy is then a single point with a search for lower electronic states, magnetic ones included. The values in rev-vdW-DF2 and RPBE are such single points on r²SCAN+rVV10's structures, and not those methods' own minima or saddles. RPBE has no dispersion term, so can put a state that dispersion binds, as it does a large adsorbed molecule, far too high.", "search": "Paths were searched with the potential PET-MAD (PET-MAD-S 1.6, learned from r²SCAN without spin), with D3(BJ) added. From 16 choices of reacting atoms it relaxed 210 poses with the bonds half made, tried to climb from 34 of them to saddles, and drove the bonds from 20 other starts, and found 13 paths, repeats included. The choices were of these sorts: with the molecule's Ru brought to an O atom bonded to three Ir, and its C to an Ir atom bonded to nine Ir; with the molecule's Ru brought to an O atom bonded to three Ir, and its C to an Ir atom bonded to nine Ir and one O; over one Ir atom; with the molecule's Ru brought to an Ir atom bonded to nine Ir and one O, and its C to an Ir atom bonded to nine Ir; with the molecule's Ru brought to an Ir atom bonded to nine Ir, and its C to an Ir atom bonded to nine Ir and one O; with the molecule's Ru brought to an Ir atom bonded to nine Ir and one O, and its C to an Ir atom bonded to nine Ir and one O. A second learned potential made 162 further searches for saddles and relaxed 200 poses of the adsorbed gas. The path that is given began as the second potential's proposal. 6 of the lowest paths were then tried in DFT. The record gives one that runs downhill from the gas if there is one, and otherwise the lowest, preferring those without side reactions. Each saddle has a negative curvature in DFT, and was followed down on both sides. A lower path, or another reaction altogether, may exist. Any barrier between the gas and the path's start wasn't searched for in DFT.", "zero_point_terms": "They are harmonic, from the vibrations of 13 atoms at and around the reacting bonds, with all the others held. Each is for r²SCAN+rVV10's own states, and needn't suit a method whose value is between others. None is given for a value whose free molecule isn't wholly among those atoms.", "warnings": "The optimiser's points go through the program's interface for dynamics, which can warn of a trajectory's energy whenever the search jumps to an unrelated structure. A real change of electronic state at a given structure shows against its single point, and is then listed as a doubt."}, "known_errors": ["This sort of step missed our check against measurements. Against 10 barriers from the gas to the dissociation of H₂, CH₄ and NH₃ on elemental metals, derived from experiments, r²SCAN+rVV10 was off by 0.34 eV on average (55% of their mean size), and too low in 9. Of 24 differences over 0.3 eV between those cases, r²SCAN+rVV10 had the right sign in 24, and was off by 0.26 eV (35%) on average. Most of the references are for a rigid face, where ours relaxes. That of H₂ on Ru is on the way in from the gas, where ours is a later saddle. No precursor was checked.", "In 97 random steps of this kind, searched with one potential, a second search with twice the tries found a path more than 0.1 eV lower, or one with no barrier, in 16, where barriers averaged 0.9 eV. Three slower ones hadn't ended, and neither search can find a mechanism that wasn't among its routes.", "On our structures, mostly of non-metals, VASP's single points repeated 133 of r²SCAN+rVV10's barriers to 0.008 eV on average (1% of their mean size), and 159 reaction energies to 0.012 eV (1%). A finer k-mesh moved such values by under 0.01 eV on average (under 1%), and by 0.17 eV at most.", "This covered face wasn't tested.", "Energies are electronic ones, extrapolated to no smearing, with no zero-point, thermal or entropy terms and no spin–orbit coupling. They hold for this slab and coverage, and the slab's size wasn't varied for this case."], "doubts": ["Some of these results are doubtful; see the notes after them."], "reacting_bonds": {"site_and_mechanism": "with the molecule's Ru brought to an Ir atom bonded to nine Ir and one O, and its C to an Ir atom bonded to nine Ir and one O (as the search began, since a pair that it drew together doesn't meet on the path)", "bonds_to_break": ["Ru69–C80", "Ru69–C81", "Ru69–C82", "Ru69–C83", "Ru69–C84"], "pairs_that_the_search_drew_together": ["Ru69–Ir52", "C80–Ir51"]}, "outcome": "Two saddles were found on the path.", "values": [{"quantity": "barrier, for a part of the step", "definition": "The energy of saddle 1 less that of the path's start. It's the path's largest rise from a minimum to a later saddle.", "eV": {"r²SCAN+rVV10": 0.26, "rev-vdW-DF2": 0.23, "RPBE": 0.4}, "agreement": "The slab's 2 methods with dispersion span 0.03 eV, or 12% of r²SCAN+rVV10's value.", "zero_point_term_to_add_eV": {"r²SCAN+rVV10": 0.02}}, {"quantity": "saddle's energy from the gas, for a part of the step", "definition": "The energy of saddle 1 less that of the reactants apart. It's negative where the saddle lies below the gas's level.", "eV": {"r²SCAN+rVV10": -0.36, "rev-vdW-DF2": -0.08, "RPBE": 1.71}, "agreement": "The slab's 2 methods with dispersion agree on the sign, and span 0.28 eV, or 78% of r²SCAN+rVV10's value. RPBE, without dispersion, has the opposite sign to r²SCAN+rVV10."}, {"quantity": "reverse barrier, for a part of the step", "definition": "The energy of saddle 1 less that of intermediate 2. It's the largest such rise on the way back from the path's end. In rev-vdW-DF2 and RPBE, another of the path's saddles or minima gives a larger value, which is the one given.", "eV": {"r²SCAN+rVV10": 0.57, "rev-vdW-DF2": 0.57, "RPBE": 0.25}, "agreement": "The slab's 2 methods with dispersion span 0.00 eV, or 0% of r²SCAN+rVV10's value.", "zero_point_term_to_add_eV": {"r²SCAN+rVV10": -0.04}}, {"quantity": "largest rise", "definition": "Each method's own largest rise from one state to a later one, between the reactants and the products, among the states that it calculated. In r²SCAN+rVV10 it's from the path's start to saddle 1.", "eV": {"r²SCAN+rVV10": 0.26, "rev-vdW-DF2": 0.23, "RPBE": 1.71}, "agreement": "The slab's 2 methods with dispersion span 0.03 eV, or 12% of r²SCAN+rVV10's value.", "zero_point_term_to_add_eV": {"r²SCAN+rVV10": 0.02}}, {"quantity": "adsorption energy", "definition": "The energy of the path's start less that of the reactants apart. It's negative where the gas binds, before it reacts. Only places near the reacting sites were searched.", "eV": {"r²SCAN+rVV10": -0.62, "rev-vdW-DF2": -0.31, "RPBE": 1.31}, "agreement": "The slab's 2 methods with dispersion agree on the sign, and span 0.31 eV, or 50% of r²SCAN+rVV10's value. RPBE, without dispersion, has the opposite sign to r²SCAN+rVV10."}, {"quantity": "reaction energy", "definition": "The energy of the path's end less that of the reactants apart. It's negative where the step releases energy. The product is the minimum in which this path ends, and may not be the lowest.", "eV": {"r²SCAN+rVV10": -0.89, "rev-vdW-DF2": -0.65, "RPBE": 1.46}, "agreement": "The slab's 2 methods with dispersion agree on the sign, and span 0.24 eV, or 27% of r²SCAN+rVV10's value. RPBE, without dispersion, has the opposite sign to r²SCAN+rVV10."}, {"quantity": "reaction energy to the lowest product found", "definition": "The same equation's energy, to the lowest product of a separate search over sites and conformers, which a learned potential proposed and DFT relaxed. No path to that product was calculated. This case's series take this value. Its route or site, before it relaxed: with the molecule's Ru brought to an O atom bonded to three Ir, and its C to an Ir atom bonded to nine Ir and one O. In it O65 is bonded to Ru69, Ir49 and Ir64; C70 is bonded to H75, C74, C71 and Ir53; C71 is bonded to H76, C72, C70 and Ir52; C72 is bonded to H77, C73, C71 and Ir56; C73 is bonded to H78, C72, C74 and Ir56; C74 is bonded to H79, C70, C73 and Ir53.", "eV": {"r²SCAN+rVV10": -2.65, "rev-vdW-DF2": -2.24, "RPBE": 0.26}, "agreement": "The slab's 2 methods with dispersion agree on the sign, and span 0.41 eV, or 15% of r²SCAN+rVV10's value. RPBE, without dispersion, has the opposite sign to r²SCAN+rVV10."}], "notes": ["Where two minima follow each other on the path, the saddle between them wasn't located. They can differ in conformation or in bonding.", "No rate is given, since the barrier or the vibrations that were calculated don't support one."], "states": {"about": "All of these are r²SCAN+rVV10's, unless a key names another method. An atom's number is its place in the cell, and a bonded neighbour is any atom within about 1.3 times the sum of the covalent radii, which at a saddle can be a mere contact. Energies count from the surface before the step, with any arriving gas far away. An imaginary wavenumber is from DFT's curvature along a direction that the optimiser's model gave, so its size is a lower limit. Stiff vibrations are the harmonic ones above 1300 cm⁻¹, of the atoms around the reacting bonds alone. Where a molecule has no bound empty level, its LUMO is a state of its box. A d band's centre is taken from 10 eV below the Fermi level to 5 eV above. The dipole is the whole cell's, and is positive where its positive end is on top.", "in_order": [{"state": "the surface before the step", "is": "a minimum", "bonded_neighbours_Å": {"Ir51": "O66 2.03, 9 Ir at 2.58 to 2.84", "Ir52": "O65 2.02, 9 Ir at 2.58 to 2.84"}, "bader_charges_e": {"Ir51": 0.23, "Ir52": 0.23}, "work_function_eV": 5.76, "d_band_centres_from_the_fermi_level_eV": {"Ir51": -2.59, "Ir52": -2.59}, "dipole_e_Å": -0.08}, {"state": "the arriving gas", "is": "a molecule of RuC₁₀H₁₀", "lengths_Å": {"Ru69–C80": 2.18, "Ru69–C81": 2.18, "Ru69–C82": 2.18, "Ru69–C83": 2.18, "Ru69–C84": 2.18}, "bonded_neighbours_Å": {"Ru69": "10 C at 2.18 to 2.18", "C80": "H85 1.08, C84 1.43, C81 1.43, Ru69 2.18", "C81": "H86 1.08, C82 1.43, C80 1.43, Ru69 2.18", "C82": "H87 1.08, C83 1.43, C81 1.43, Ru69 2.18", "C83": "H88 1.08, C82 1.43, C84 1.43, Ru69 2.18", "C84": "H89 1.08, C80 1.43, C83 1.43, Ru69 2.18"}, "bader_charges_e": {"Ru69": 0.66, "C80": -0.11, "C81": -0.11, "C82": -0.11, "C83": -0.11, "C84": -0.11}, "homo_lumo_gap_eV": {"r²SCAN+rVV10": 4.29}}, {"state": "the path's start", "is": "a minimum", "energy_eV": -0.62, "lengths_Å": {"Ru69–C80": 2.26, "Ru69–C81": 2.18, "Ru69–C82": 2.16, "Ru69–C83": 2.17, "Ru69–C84": 2.21, "Ru69–Ir52": 3.91, "C80–Ir51": 3.6}, "bonded_neighbours_Å": {"Ir51": "O66 2.03, 9 Ir at 2.59 to 2.85", "Ir52": "O65 2.04, 9 Ir at 2.59 to 2.85", "Ru69": "10 C at 2.15 to 2.26", "C80": "H85 1.24, C84 1.45, C81 1.45, Ir56 2.22, Ru69 2.26", "C81": "H86 1.08, C82 1.42, C80 1.45, Ru69 2.18", "C82": "H87 1.08, C81 1.42, C83 1.43, Ru69 2.16", "C83": "H88 1.08, C84 1.42, C82 1.43, Ru69 2.17", "C84": "H89 1.08, C83 1.42, C80 1.45, Ru69 2.21"}, "bader_charges_e": {"Ir51": 0.23, "Ir52": 0.23, "Ru69": 0.73, "C80": -0.26, "C81": -0.11, "C82": -0.1, "C83": -0.1, "C84": -0.09, "sum over the atoms from the gas": 0.26}, "work_function_eV": 4.17, "dipole_e_Å": 0.81, "other_bonds_since_the_reactants": "Ir56–C80 and Ir56–H85 formed"}, {"state": "saddle 1", "is": "a saddle", "energy_eV": -0.36, "lengths_Å": {"Ru69–C80": 2.57, "Ru69–C81": 2.24, "Ru69–C82": 2.15, "Ru69–C83": 2.18, "Ru69–C84": 2.3, "Ru69–Ir52": 3.51, "C80–Ir51": 3.65}, "imaginary_wavenumber_per_cm": 121, "stiff_vibrations_per_cm": [1390, 1407, 1444, 2744, 3189, 3199, 3215, 3234], "bonded_neighbours_Å": {"Ir51": "O66 2.04, 9 Ir at 2.59 to 2.85", "Ir52": "O65 2.05, 9 Ir at 2.59 to 2.85", "Ru69": "9 C at 2.11 to 2.30", "C80": "H85 1.12, C84 1.48, C81 1.48, Ir56 2.17", "C81": "H86 1.08, C82 1.41, C80 1.48, Ru69 2.24", "C82": "H87 1.08, C81 1.41, C83 1.43, Ru69 2.15", "C83": "H88 1.08, C84 1.40, C82 1.43, Ru69 2.18", "C84": "H89 1.08, C83 1.40, C80 1.48, Ru69 2.30"}, "bader_charges_e": {"Ir51": 0.21, "Ir52": 0.19, "Ru69": 0.76, "C80": -0.18, "C81": -0.12, "C82": -0.1, "C83": -0.1, "C84": -0.1, "sum over the atoms from the gas": 0.46}, "work_function_eV": 3.64, "dipole_e_Å": 1.12, "other_bonds_since_the_reactants": "Ir56–C80 formed"}, {"state": "intermediate 1", "is": "a minimum", "energy_eV": -0.38, "lengths_Å": {"Ru69–C80": 2.72, "Ru69–C81": 2.27, "Ru69–C82": 2.15, "Ru69–C83": 2.19, "Ru69–C84": 2.35, "Ru69–Ir52": 3.23, "C80–Ir51": 3.65}, "other_bonds_since_the_reactants": "Ir56–C80 formed"}, {"state": "intermediate 2", "is": "a minimum", "energy_eV": -0.93, "lengths_Å": {"Ru69–C80": 3.48, "Ru69–C81": 2.4, "Ru69–C82": 2.32, "Ru69–C83": 3.26, "Ru69–C84": 3.82, "Ru69–Ir52": 2.7, "C80–Ir51": 3.44}, "stiff_vibrations_per_cm": [1390, 1406, 1552, 2968, 3186, 3190, 3209, 3218], "bonded_neighbours_Å": {"Ir51": "O66 2.04, 9 Ir at 2.61 to 2.80", "Ir52": "O65 2.08, 9 Ir at 2.60 to 2.90, Ru69 2.70", "Ru69": "O65 2.11, C74 2.15, C73 2.18, C70 2.18, C72 2.20, C71 2.25, C82 2.32, C81 2.40, Ir52 2.70, Ir64 3.11", "C80": "H85 1.10, C84 1.48, C81 1.50, Ir56 2.13", "C81": "H86 1.08, C82 1.40, C80 1.50, Ru69 2.40", "C82": "H87 1.08, C81 1.40, C83 1.45, Ru69 2.32", "C83": "H88 1.08, C84 1.35, C82 1.45", "C84": "H89 1.08, C83 1.35, C80 1.48"}, "bader_charges_e": {"Ir51": 0.23, "Ir52": 0.12, "Ru69": 0.78, "C80": -0.11, "C81": -0.12, "C82": -0.09, "C83": -0.03, "C84": -0.04, "sum over the atoms from the gas": 0.56}, "work_function_eV": 4.0, "dipole_e_Å": 0.91, "other_bonds_since_the_reactants": "Ir56–C80, Ir64–Ru69 and O65–Ru69 formed"}, {"state": "saddle 2", "is": "a saddle", "energy_eV": -0.84, "lengths_Å": {"Ru69–C80": 3.97, "Ru69–C81": 3.0, "Ru69–C82": 2.81, "Ru69–C83": 3.64, "Ru69–C84": 4.24, "Ru69–Ir52": 2.67, "C80–Ir51": 3.5}, "imaginary_wavenumber_per_cm": 37, "bonded_neighbours_Å": {"Ir51": "O66 2.05, 9 Ir at 2.62 to 2.79", "Ir52": "O65 2.07, 9 Ir at 2.62 to 2.80, Ru69 2.67", "Ru69": "O65 2.05, C72 2.16, C73 2.17, C74 2.18, C71 2.21, C70 2.24, Ir52 2.67, Ir64 2.77, Ir63 3.11", "C80": "H85 1.10, C81 1.48, C84 1.48, Ir56 2.14", "C81": "H86 1.08, C82 1.38, C80 1.48", "C82": "H87 1.07, C81 1.38, C83 1.44", "C83": "H88 1.08, C84 1.36, C82 1.44", "C84": "H89 1.08, C83 1.36, C80 1.48"}, "bader_charges_e": {"Ir51": 0.22, "Ir52": 0.13, "Ru69": 0.78, "C80": -0.12, "C81": -0.07, "C82": -0.07, "C83": -0.03, "C84": -0.04, "sum over the atoms from the gas": 0.69}, "work_function_eV": 3.96, "dipole_e_Å": 0.94, "other_bonds_since_the_reactants": "Ir56–C80, Ir63–Ru69, Ir64–Ru69 and O65–Ru69 formed, and Ir53–O65 parted"}, {"state": "the path's end", "is": "a minimum", "energy_eV": -0.89, "lengths_Å": {"Ru69–C80": 4.37, "Ru69–C81": 3.58, "Ru69–C82": 3.37, "Ru69–C83": 4.01, "Ru69–C84": 4.56, "Ru69–Ir52": 2.61, "C80–Ir51": 3.71}, "bonded_neighbours_Å": {"Ir51": "O66 2.05, 9 Ir at 2.63 to 2.80", "Ir52": "O65 2.06, Ru69 2.61, 9 Ir at 2.63 to 2.79", "Ru69": "O65 1.99, C72 2.16, C73 2.18, C71 2.21, C74 2.24, C70 2.28, Ir64 2.61, Ir52 2.61, Ir63 2.83", "C80": "H85 1.10, C81 1.47, C84 1.49, Ir56 2.15", "C81": "H86 1.08, C82 1.37, C80 1.47", "C82": "H87 1.08, C81 1.37, C83 1.43", "C83": "H88 1.08, C84 1.36, C82 1.43", "C84": "H89 1.08, C83 1.36, C80 1.49"}, "bader_charges_e": {"Ir51": 0.22, "Ir52": 0.14, "Ru69": 0.79, "C80": -0.12, "C81": -0.05, "C82": -0.04, "C83": -0.03, "C84": -0.07, "sum over the atoms from the gas": 0.69}, "work_function_eV": 4.16, "dipole_e_Å": 0.83, "other_bonds_since_the_reactants": "Ir56–C80, Ir63–Ru69, Ir64–Ru69 and O65–Ru69 formed, and Ir53–O65 parted"}]}, "structures": {"about": "Positions in Å of the reacting groups and the atoms that hold them, with the vacuum along +z. The slab is periodic in its plane, so two bonded atoms may be printed a cell apart. The minima and saddles are r²SCAN+rVV10's.", "the path's start": "Ir51 2.64 1.59 12.64; Ir52 1.35 3.84 12.64; Ir56 4.05 3.91 12.75; Ir63 0.05 1.59 12.62; Ir64 -1.36 3.91 12.55; O65 1.34 5.50 13.82; Ru69 2.36 3.55 16.40; C70 0.69 2.11 16.25; C71 0.20 3.40 15.89; C72 0.37 4.28 16.99; C73 0.97 3.53 18.05; C74 1.16 2.19 17.59; H75 0.69 1.24 15.61; H76 -0.24 3.67 14.94; H77 0.11 5.33 17.01; H78 1.24 3.91 19.02; H79 1.60 1.38 18.16; C80 4.06 3.94 14.97; C81 4.37 2.86 15.90; C82 4.36 3.40 17.22; C83 4.00 4.78 17.14; C84 3.80 5.11 15.77; H85 5.01 3.99 14.17; H86 4.64 1.86 15.62; H87 4.57 2.85 18.12; H88 3.88 5.45 17.97; H89 3.54 6.08 15.39", "saddle 1": "Ir51 2.64 1.58 12.64; Ir52 1.35 3.83 12.67; Ir56 4.05 3.91 12.73; Ir63 0.05 1.58 12.62; Ir64 -1.36 3.91 12.55; O65 1.34 5.51 13.83; Ru69 1.98 3.68 16.12; C70 0.21 2.36 16.18; C71 -0.23 3.66 15.77; C72 0.09 4.61 16.76; C73 0.74 3.90 17.82; C74 0.79 2.51 17.47; H75 0.09 1.44 15.62; H76 -0.72 3.89 14.82; H77 -0.12 5.67 16.71; H78 1.11 4.33 18.74; H79 1.22 1.71 18.07; C80 4.22 3.99 14.90; C81 4.04 2.85 15.82; C82 3.85 3.32 17.13; C83 3.64 4.74 17.06; C84 3.73 5.12 15.71; H85 5.30 4.12 14.66; H86 4.25 1.82 15.56; H87 3.86 2.73 18.04; H88 3.45 5.40 17.90; H89 3.62 6.14 15.35", "saddle 2": "Ir51 2.69 1.57 12.61; Ir52 1.37 3.88 12.63; Ir56 4.06 3.93 12.67; Ir63 0.07 1.60 12.74; Ir64 -1.33 3.92 12.60; O65 1.05 5.33 14.07; Ru69 0.09 3.76 14.97; C70 -1.34 2.47 16.11; C71 -2.04 3.57 15.53; C72 -1.48 4.78 16.05; C73 -0.45 4.43 16.96; C74 -0.35 2.99 16.96; H75 -1.51 1.43 15.88; H76 -2.89 3.50 14.87; H77 -1.79 5.78 15.77; H78 0.16 5.13 17.52; H79 0.35 2.39 17.53; C80 4.05 3.94 14.81; C81 2.99 3.21 15.53; C82 2.44 4.05 16.48; C83 3.05 5.35 16.37; C84 4.02 5.29 15.42; H85 5.01 3.43 14.95; H86 2.86 2.14 15.48; H87 1.87 3.73 17.32; H88 2.79 6.21 16.97; H89 4.71 6.08 15.17", "the path's end": "Ir51 2.70 1.59 12.64; Ir52 1.37 3.90 12.67; Ir56 4.07 3.95 12.69; Ir63 0.07 1.62 12.77; Ir64 -1.37 3.91 12.57; O65 0.85 5.20 14.18; Ru69 -0.09 3.56 14.81; C70 -1.13 2.12 16.22; C71 -2.04 3.07 15.71; C72 -1.60 4.38 16.11; C73 -0.41 4.21 16.87; C74 -0.11 2.81 16.92; H75 -1.17 1.05 16.05; H76 -2.92 2.86 15.12; H77 -2.10 5.31 15.87; H78 0.19 5.01 17.28; H79 0.74 2.34 17.37; C80 4.24 4.16 14.82; C81 3.38 3.33 15.68; C82 2.73 4.14 16.57; C83 3.08 5.51 16.31; C84 3.99 5.55 15.30; H85 5.29 3.87 14.93; H86 3.36 2.25 15.64; H87 2.13 3.82 17.40; H88 2.71 6.37 16.86; H89 4.56 6.41 15.00"}, "notes_on_the_results": {"doubts": ["Off the path, the search met a minimum at -1.27 eV in r²SCAN+rVV10, in which bonds have already changed (Ir56–C81 and Ru69–H86 formed, and C81–H86 parted). So there may be an easier way, and no value counts from it.", "Ru69–C83 and Ru69–C84 parted between intermediate 1 and intermediate 2, where no saddle was located, so the saddles given are those of other parts of the step."]}, "run_times": ["search for the step's paths with the learned potential PET-MAD and D3(BJ) (89 atoms): 4,959 s on 16 vCPUs (Intel Xeon).", "first guesses at the step's saddles with the learned potential PET-MAD and D3(BJ) (89 atoms): 712 s on 16 vCPUs (AMD EPYC).", "searches for saddles and their ends with a learned potential, and not DFT, 3 runs (89 atoms): 30 to 725 s each on one shared H100.", "turning groups about their bonds, with no energies: 3 s on 4 vCPUs (AMD EPYC).", "relaxations with a learned potential, and not DFT, 2 runs (89 atoms): 42 to 53 s each on one shared H100.", "checks of the proposed structures with the learned potential PET-MAD and D3(BJ), 2 runs (89 atoms): 19 to 227 s each on 8 vCPUs (AMD EPYC).", "r²SCAN+rVV10 relaxation in our DFT code, with the learned potential PET-MAD choosing the steps, 9 runs (68 to 89 atoms): 105 to 846 s each on 16 vCPUs (AMD EPYC).", "r²SCAN+rVV10 single point in our DFT code, with a search for lower electronic states, 15 runs (68 to 89 atoms): 637 to 2,247 s each on 16 vCPUs (AMD EPYC, Intel Xeon).", "r²SCAN+rVV10 relaxation of a molecule in our DFT code, with the learned potential PET-MAD choosing the steps (21 atoms): 27 s on 8 vCPUs (AMD EPYC).", "r²SCAN+rVV10 single point of a molecule in our DFT code, with a search for lower electronic states (21 atoms): 43 s on 8 vCPUs (AMD EPYC).", "r²SCAN+rVV10 search for saddles and their ends in our DFT code, with the learned potential PET-MAD choosing the steps (89 atoms): 14,942 s on 16 vCPUs (AMD EPYC).", "search for the lowest product with the learned potential PET-MAD and D3(BJ) (89 atoms): 442 s on 16 vCPUs (AMD EPYC).", "rev-vdW-DF2 single point in our DFT code, with a search for lower electronic states, 4 runs (68 to 89 atoms): 327 to 699 s each on 16 vCPUs (AMD EPYC).", "RPBE single point in our DFT code, with a search for lower electronic states, 4 runs (68 to 89 atoms): 289 to 894 s each on 16 vCPUs (AMD EPYC, Intel Xeon).", "rev-vdW-DF2 single point of a molecule in our DFT code, with a search for lower electronic states (21 atoms): 36 s on 8 vCPUs (AMD EPYC).", "RPBE single point of a molecule in our DFT code, with a search for lower electronic states (21 atoms): 23 s on 8 vCPUs (AMD EPYC).", "rev-vdW-DF2 single points on 4 structures in our DFT code, with a search for lower electronic states (89 atoms): 2,374 s on 16 vCPUs (AMD EPYC).", "RPBE single points on 4 structures in our DFT code, with a search for lower electronic states (89 atoms): 2,991 s on 16 vCPUs (AMD EPYC).", "r²SCAN+rVV10 force constants by finite differences in our DFT code, 7 runs (68 to 89 atoms): 624 to 8,934 s each on 16 vCPUs (AMD EPYC, Intel Xeon).", "r²SCAN+rVV10 force constants by finite differences in our DFT code (21 atoms): 556 s on 8 vCPUs (Intel Xeon)."]}